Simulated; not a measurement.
{"formula": "Sr5CaAl2O8F2", "space_group": "Fmm2", "property": "phonon spectrum", "method": {"name": "harmonic phonons by finite displacements in r²SCAN", "program": "Our DFT code for the forces and phonopy 4.13 for the interpolation, with our own scripts for the force constants and sums", "known_error": "In our tests of r²SCAN, 11 of 136 crystals with a measured structure had an imaginary mode, and in 7 crystals whose lowest mode was at 20i to 73i cm⁻¹, VASP's lay within 9 cm⁻¹ of it."}, "notes": ["The force constants are from frozen waves at 5 distinct wavevectors, on a superlattice that is at least 13 Å across.", "The LO–TO splitting is from Born charges and ε∞ found by perturbation theory in our DFT code with r²SCAN.", "The optical frequencies at Γ are without the shift of the longitudinal modes.", "The zone's boundary is listed only where a wave doubles the cell.", "The dispersion's lines are in the reciprocal axes of the conventional cell, and run from Γ up to the wave that doubles the primitive cell. A point with * is interpolated, which is least sure for the lowest branches, and can make a real mode imaginary. At ζ = 0 the longitudinal modes have their shift for that direction.", "A negative frequency is an imaginary one.", "Wavevectors q are in the reciprocal axes of the conventional cell.", "The remaining notes are on the crystal's structure and ground state.", "The gap in r²SCAN is typically 20 to 30% too narrow, by our tests."], "caution": "Some of these results are doubtful; see the notes after them.", "structure": {"cell": {"a": 9.514, "b": 11.077, "c": 9.41}, "sites": [["Sr", "4a", 0, 0, 0], ["Sr", "8b", 0.25, 0.25, 0.0903], ["Sr", "8d", 0.1678, 0, 0.3359], ["Ca", "4a", 0, 0, 0.6623], ["Al", "8c", 0, 0.2497, 0.3366], ["O", "8c", 0, 0.1471, 0.4831], ["O", "8c", 0, 0.1466, 0.1934], ["O", "16e", 0.1418, 0.1473, 0.8327], ["F", "8d", 0.2441, 0, 0.5872]], "relaxed_in": "r²SCAN", "starting_structure": "a calculated one from the Materials Project"}, "values": {"has_imaginary_modes": true, "most_imaginary_frequency_cm-1": -17, "most_imaginary_at": "q = (0, 1, 0)", "highest_frequency_cm-1": 832, "optical_frequencies_at_gamma_cm-1": [82, 82, 83, 97, 106, 115, 122, 123, 135, 135, 145, 148, 156, 172, 178, 182, 188, 188, 194, 200, 200, 207, 217, 234, 239, 240, 254, 258, 273, 274, 280, 299, 318, 333, 334, 357, 421, 434, 435, 438, 439, 455, 500, 675, 679, 709, 713, 713, 724, 756, 757], "highest_longitudinal_frequency_at_gamma_cm-1": 832, "frequencies_at_zone_boundary_cm-1": {"q = (0, 1, 0)": [-17, 82, 87, 89, 89, 106, 107, 110, 125, 133, 136, 137, 148, 151, 153, 157, 167, 175, 183, 189, 190, 199, 203, 206, 222, 244, 250, 254, 256, 258, 264, 267, 269, 300, 308, 334, 354, 359, 366, 402, 411, 436, 436, 437, 459, 461, 663, 702, 703, 712, 733, 743, 748, 832], "q = (0, 0, 1)": [72, 82, 82, 89, 91, 98, 99, 114, 121, 124, 130, 137, 137, 149, 158, 162, 175, 181, 182, 183, 192, 195, 204, 228, 236, 241, 242, 247, 251, 255, 264, 265, 273, 275, 303, 309, 337, 342, 357, 400, 410, 429, 460, 461, 465, 493, 661, 706, 706, 718, 728, 735, 754, 785], "q = (1/2, 1/2, 1/2)": [75, 78, 82, 85, 94, 103, 110, 113, 116, 122, 129, 136, 145, 148, 155, 159, 164, 175, 179, 183, 190, 200, 205, 214, 218, 232, 239, 239, 249, 263, 265, 275, 296, 299, 304, 311, 340, 344, 368, 373, 428, 432, 451, 459, 474, 478, 669, 691, 707, 711, 730, 746, 771, 780], "q = (1, 0, 0)": [77, 80, 80, 95, 97, 98, 102, 106, 121, 123, 130, 136, 136, 138, 156, 156, 161, 176, 187, 191, 201, 204, 206, 222, 233, 238, 239, 243, 257, 264, 266, 268, 274, 283, 292, 298, 342, 347, 350, 404, 407, 423, 457, 464, 466, 497, 680, 680, 702, 711, 719, 752, 760, 791]}, "dispersion_cm-1": {"(ζ, 0, 0)": {"ζ = 0": [0, 0, 0, 82, 83, 83, 106, 109, 115, 123, 126, 135, 135, 148, 148, 156, 172, 178, 182, 188, 189, 199, 200, 207, 217, 234, 239, 240, 253, 258, 266, 274, 280, 299, 318, 323, 334, 349, 357, 421, 434, 435, 439, 455, 468, 500, 675, 679, 709, 713, 713, 756, 757, 787], "ζ = 1/2*": [53, 64, 81, 88, 90, 94, 103, 110, 119, 121, 127, 134, 146, 151, 151, 156, 159, 166, 181, 182, 183, 200, 211, 213, 223, 229, 235, 251, 254, 261, 262, 276, 283, 287, 316, 324, 335, 338, 349, 410, 419, 427, 452, 459, 467, 502, 677, 679, 706, 712, 715, 754, 759, 789], "ζ = 1": [77, 80, 80, 95, 97, 98, 102, 106, 121, 123, 130, 136, 136, 138, 156, 156, 161, 176, 187, 191, 201, 204, 206, 222, 233, 238, 239, 243, 257, 264, 266, 268, 274, 283, 292, 298, 342, 347, 350, 404, 407, 423, 457, 464, 466, 497, 680, 680, 702, 711, 719, 752, 760, 791]}, "(0, ζ, 0)": {"ζ = 0": [0, 0, 0, 82, 82, 84, 97, 106, 122, 123, 135, 135, 141, 145, 148, 157, 172, 182, 183, 188, 188, 194, 200, 200, 207, 217, 234, 240, 254, 257, 273, 274, 280, 299, 315, 333, 334, 357, 376, 421, 434, 435, 438, 439, 466, 500, 677, 679, 709, 713, 713, 724, 757, 832], "ζ = 1/2*": [52, 55, 65, 87, 89, 93, 99, 106, 108, 131, 137, 139, 144, 148, 150, 153, 172, 178, 184, 189, 194, 195, 199, 207, 208, 224, 242, 244, 251, 263, 268, 273, 283, 288, 332, 337, 341, 352, 358, 415, 427, 434, 436, 439, 462, 482, 666, 694, 705, 711, 724, 736, 753, 832], "ζ = 1": [-17, 82, 87, 89, 89, 106, 107, 110, 125, 133, 136, 137, 148, 151, 153, 157, 167, 175, 183, 189, 190, 199, 203, 206, 222, 244, 250, 254, 256, 258, 264, 267, 269, 300, 308, 334, 354, 359, 366, 402, 411, 436, 436, 437, 459, 461, 663, 702, 703, 712, 733, 743, 748, 832]}, "(0, 0, ζ)": {"ζ = 0": [0, 0, 0, 82, 82, 83, 97, 115, 118, 122, 123, 135, 135, 145, 148, 156, 176, 178, 188, 188, 194, 200, 200, 207, 211, 231, 234, 239, 254, 258, 273, 273, 280, 292, 302, 318, 333, 357, 370, 424, 435, 438, 439, 455, 466, 501, 675, 692, 709, 713, 724, 749, 756, 774], "ζ = 1/2*": [52, 61, 86, 87, 91, 95, 98, 99, 116, 121, 135, 137, 140, 153, 153, 161, 162, 172, 175, 190, 192, 203, 207, 209, 229, 234, 237, 239, 239, 249, 264, 271, 289, 298, 312, 324, 335, 338, 353, 411, 420, 434, 450, 461, 467, 500, 668, 696, 708, 716, 726, 744, 755, 779], "ζ = 1": [72, 82, 82, 89, 91, 98, 99, 114, 121, 124, 130, 137, 137, 149, 158, 162, 175, 181, 182, 183, 192, 195, 204, 228, 236, 241, 242, 247, 251, 255, 264, 265, 273, 275, 303, 309, 337, 342, 357, 400, 410, 429, 460, 461, 465, 493, 661, 706, 706, 718, 728, 735, 754, 785]}}, "density_of_states": {"bin_width_cm-1": 50, "percent_of_modes": [0, 9, 16, 14, 12, 11, 7, 3, 5, 6, 0, 0, 0, 3, 7, 4, 1], "percent_imaginary": "<0.1"}, "mean_frequency_cm-1": null, "zero_point_energy_meV_per_atom": null, "vibrational_entropy_J_per_K_mol_atoms": null, "isochoric_heat_capacity_J_per_K_mol_atoms": null}, "ground_state": {"method": "r²SCAN", "program": "our DFT code", "energy_above_hull_meV_per_atom": 9, "magnetic_order": "none"}, "notes_on_the_results": {"notes": ["There are imaginary modes at 1 of the 5 wavevectors that were calculated. The lowest calculated mode is 17i cm⁻¹ at the zone-boundary point q = (0, 1, 0). It has 58% of its kinetic energy on O, 30% on F and 11% on Sr. So the crystal would probably distort at 0 K, unless zero-point motion prevents it. Heat can make such a structure stable, which harmonic phonons can't show.", "The sums over the modes don't count as values, since they need every mode to be real. With every imaginary mode taken as a real one of the same size, the sums over the zone give a mean frequency of 305 cm⁻¹, a zero-point energy of 56.8 meV per atom, and at 298 K an entropy of 23.6 and a heat capacity of 20.3 J/(K·mol of atoms). The lowest gap in the spectrum runs from 502 to 661 cm⁻¹."]}, "run_times": {"this_property": ["Our DFT code, r²SCAN single point, 33 runs (18 atoms, 4×4×4 k-mesh): 27 to 36 s each on 4 vCPUs (AMD EPYC), summing to 18 min.", "Our DFT code, r²SCAN single point, 104 runs (36 atoms, 32 k-points): 10 to 28 s each on 16 vCPUs (AMD EPYC), summing to 32 min.", "Our DFT code, r²SCAN DFPT permittivity and Born charges with their ground state (18 atoms, 36 k-points, further k-points of its own for the field's response): 16 s on 16 vCPUs (AMD EPYC).", "phonopy, phonon spectrum and thermal properties from given force constants (18 atoms): 5 s on 4 vCPUs (AMD EPYC).", "phonopy, phonon density of states from given force constants (18 atoms): 3 s on 4 vCPUs (AMD EPYC).", "phonopy, phonon dispersion from given force constants (18 atoms): 2 s on 4 vCPUs (AMD EPYC).", "Together these used 9.9 vCPU-hours."]}}